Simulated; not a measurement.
{"formula": "LaTaO4", "space_group": "P2_1/c", "property": "band gap", "method": {"name": "HSE06, without phonons or spin–orbit coupling, but for the values that name the coupling", "program": "dft"}, "notes": ["The change that spin–orbit coupling makes to the gap is from HSE06 made self-consistent with it.", "Coordinates of k are in the reciprocal axes of the conventional cell.", "The remaining notes are on the crystal's structure and ground state.", "A crystal with this formula and space group has been made, but this one began from another, predicted structure, and needn't have the same arrangement of atoms."], "caution": "The crystal's structure or ground state is in some doubt; see the notes after the results.", "structure": {"cell": {"a": 5.831, "b": 5.217, "c": 5.747, "beta": 104.73}, "sites": [["La", "2a", 0, 0, 0], ["Ta", "2d", 0.5, 0, 0.5], ["O", "4e", 0.1806, 0.1347, 0.3989], ["O", "4e", 0.3918, 0.7428, 0.7184]], "relaxed_in": "r²SCAN", "starting_structure": "a calculated one from the Alexandria database"}, "values": {"band_gap_eV": 4.28, "gap_type": "indirect", "valence_top_at": "zone-boundary point k = (0.5, 0, 0)", "conduction_bottom_at": "Γ", "least_direct_gap_eV": 4.32, "least_direct_gap_at": "zone-boundary point k = (0.5, 0, 0)", "band_gap_with_spin_orbit_eV": 4.27, "least_direct_gap_with_spin_orbit_eV": 4.31}, "ground_state": {"method": "r²SCAN", "program": "dft", "energy_above_hull_meV_per_atom": 110, "band_gap_eV": 3.28, "band_gap_with_spin_orbit_eV": 3.26, "magnetic_order": "none"}, "notes_on_the_results": {"notes": ["The remaining notes are on the crystal's structure and ground state.", "The crystal lies 110 meV per atom above another structure of this formula, a measured one (COD 1528966) in space group P2_1/c too but with its atoms arranged differently."], "on_the_method": {"known_error": "In our tests on 35 oxides of early transition metals to which it gave over 4 eV, HSE06's gap was always wider than the measured one, mostly an edge of absorption, by 1.0 eV on average."}}, "run_times": {"this_property": ["HSE06 single point with band energies (12 atoms, 30 k-points, bands at 5 k-points): 11 s on 16 vCPUs (AMD EPYC).", "HSE06 single point (12 atoms, 24 k-points): 8 s on 16 vCPUs (AMD EPYC).", "HSE06+SOC single point (12 atoms, 24 k-points): 37 s on 16 vCPUs (AMD EPYC).", "Together these used 15 vCPU-minutes."]}}